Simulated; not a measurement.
{"material": "amorphous SiO₂/largely crystalline HfO₂ with an oxide layer of 50% Be and 50% Ra", "family": "dipole layers between amorphous silica and largely crystalline hafnia", "design": {"dopant": "Ra", "codopant": "Be", "share": 50}, "added_cations_1e14_per_cm2": {"Be": 3.63, "Ra": 3.63}, "method": "Learned potentials made this structure. NEP89 quenched the two films, and PET-MAD relaxed them, and then, with every mass set to 25 u, melted the middle of the stack at 5000 K, held it at 3200 K for 4.5 ps, cooled it to 1400 K in 9 ps and then to 100 K, and relaxed it. r²SCAN at 500 eV (PAW, Γ point, dipole correction) then relaxed it for up to 12 steps, towards 0.12 eV/Å. Atoms tagged 0 stayed where the potentials put them, and those tagged 2 moved as one body. The undoped stacks' and crystalline oxides' values were calculated beforehand in the DFT code, with the same PAW files. A threshold shift is the vacuum step of a blank, which is the same stack with a layer of HfO₂, less this stack's.", "check_against_measurements": "This method missed its check: for six elements, differences between mean shifts were 0.32 V off, where 0.25 was allowed and predicting no change gives 0.44. That supports a large change's direction, and not its size. The other quantities are unchecked. No measured shift was compared for Be. No measured shift was compared for Ra.", "limits": "There is no silicon channel, gate metal or fixed charge, and the layer was put at the interface by hand. The potentials have no explicit long-range electrostatics. PET-MAD's energies favour large dipoles more than r²SCAN's do, so it probably exaggerates differences between layers. The slab's free faces can set its gap. The melt's height is fixed by an assumed volume for each oxide, which the added thickness mostly repeats.", "note": "This is one small glass. Its step scatters from glass to glass by 0.6 to 1.2 V, depending on the layer, so only the mean of many is a prediction. A state's shares are as the DFT code divides it among the atoms, and another division would give other shares.", "zero_of_the_shifts": "The blank only adds HfO₂ to HfO₂, which should shift nothing, yet its vacuum step lies 0.26 ± 0.05 V from that of the stack with no layer, for an unknown cause. So the zero of these shifts is unsure by about that much, and those from the blank were mostly more negative than the measured ones.", "threshold_shift_of_all_cells_V": {"mean": -0.628, "standard_error": 0.077, "cells": 128, "mean_from_the_stack_with_no_layer": -0.363}, "r2SCAN": {"vacuum_step_hafnia_less_silica_eV": -2.256, "slab_gap_eV": 3.501, "highest_filled_state_shares": {"O": 0.94, "Si": 0.04, "Hf": 0.0, "Ra": 0.0, "Be": 0.02}, "lowest_empty_state_shares": {"O": 0.4, "Si": 0.0, "Hf": 0.6, "Ra": 0.0, "Be": 0.0}, "threshold_shift_V": 0.668, "largest_force_left_eV_per_angstrom": 0.219, "dopants": {"Be": {"effective_coordination_number": 2.85, "oxygen_bond_angstrom": 1.564, "share_of_its_oxygens_on_Si": 0.55, "share_of_its_oxygens_on_Hf": 0.45}, "Ra": {"effective_coordination_number": 6.18, "oxygen_bond_angstrom": 2.847, "share_of_its_oxygens_on_Si": 0.48, "share_of_its_oxygens_on_Hf": 0.62}}, "Si_O_Si_bridges": 43, "oxygens_on_one_Si": 10, "O_O_bonds": 0}, "structure_from_the_learned_potentials": {"cell_angstrom": [10.5, 10.5, 29.0], "elements": "O Si O O Si O O O O O O O Si Si O O Si Si O O Si O O O O O O Si Si O Si Si O Si Si Si O Si O O O Si Si O O O O O Si Si O O Si Si O O O O O O Si O O O O Si O O O O Si O O O O Hf O O Hf O O O O O O O Hf O O O O O O Hf O O O O Hf O O O Hf Hf O O Hf Hf O O O O O O O O Hf O Hf O Hf Hf O Hf O Hf O Hf O Hf Hf O Hf O O Hf O Hf Hf O O Hf O Hf O Ra Ra O Be O Be O O O Ra O Be Ra O Be", "tags": "1110101000100111000001001001111110110001010111110001001000010100101100101222221122111122212121221122121111222111111212221222212121112121222112111111111111111111", "positions_angstrom": [[2.605, 5.251, 10.285], [1.873, 7.945, 12.065], [9.015, 2.035, 17.831], [10.174, 3.996, 5.346], [7.871, 5.067, 13.421], [6.128, 1.006, 5.824], [5.685, 1.25, 10.386], [4.032, 7.667, 8.448], [0.287, 7.834, 7.662], [8.171, 8.088, 8.012], [9.146, 4.983, 12.511], [9.475, 1.37, 5.738], [5.433, 10.312, 6.719], [3.554, 4.095, 9.644], [9.78, 8.688, 10.018], [9.253, 10.396, 12.086], [9.619, 8.668, 8.412], [2.504, 10.096, 6.98], [2.319, 4.42, 5.725], [2.261, 8.677, 6.178], [0.765, 8.012, 6.118], [6.852, 7.079, 10.007], [1.303, 0.606, 6.607], [10.314, 9.224, 5.507], [8.301, 7.874, 12.024], [5.412, 8.695, 6.401], [7.575, 3.194, 5.648], [2.211, 5.032, 11.821], [5.205, 0.01, 11.33], [5.014, 4.489, 10.352], [6.79, 7.776, 11.427], [10.049, 1.248, 12.61], [10.003, 4.193, 9.986], [4.936, 7.294, 7.144], [5.288, 5.143, 11.818], [1.484, 2.295, 10.926], [6.409, 2.52, 7.951], [6.594, 1.3, 9.012], [6.242, 6.45, 7.591], [2.962, 2.675, 10.264], [8.523, 5.543, 8.57], [9.52, 8.871, 11.595], [10.264, 0.127, 6.391], [8.107, 1.351, 9.517], [1.194, 1.225, 12.202], [4.921, 0.523, 12.818], [5.588, 6.761, 12.036], [6.349, 9.312, 11.597], [9.132, 2.937, 6.055], [0.816, 5.0, 5.979], [6.099, 10.469, 8.202], [2.225, 7.974, 10.474], [6.217, 2.586, 6.325], [9.75, 4.507, 8.444], [2.855, 8.732, 13.018], [9.269, 3.171, 7.659], [0.504, 5.069, 7.577], [4.152, 6.164, 6.267], [0.719, 6.55, 5.414], [4.171, 9.595, 10.488], [3.755, 4.588, 6.498], [3.782, 4.817, 12.599], [2.544, 9.824, 8.572], [3.454, 4.271, 8.061], [0.372, 8.5, 12.397], [7.463, 6.754, 8.583], [6.5, 4.418, 12.61], [9.91, 1.349, 14.203], [3.888, 0.28, 6.578], [4.923, 3.544, 5.999], [3.276, 8.72, 9.482], [9.679, 10.195, 7.854], [3.838, 0.556, 19.95], [2.746, 2.305, 21.634], [0.02, 2.297, 21.828], [4.15, 7.546, 22.124], [2.778, 0.548, 23.585], [8.03, 0.549, 23.585], [2.531, 5.678, 19.496], [10.388, 9.265, 17.424], [0.014, 5.793, 21.833], [8.024, 4.048, 23.599], [1.497, 4.016, 19.278], [7.938, 4.193, 14.814], [7.375, 6.47, 14.1], [8.932, 6.052, 17.642], [9.397, 4.044, 22.124], [2.774, 4.045, 23.594], [0.339, 0.542, 23.643], [1.275, 3.714, 11.915], [2.737, 5.791, 21.636], [4.733, 5.642, 15.019], [7.987, 5.791, 21.638], [8.132, 5.723, 19.53], [7.996, 2.307, 21.638], [0.02, 9.292, 21.825], [5.478, 0.358, 16.124], [3.83, 9.323, 18.001], [1.488, 2.296, 23.216], [8.026, 7.544, 23.589], [1.315, 6.082, 17.485], [5.585, 7.551, 23.654], [6.587, 5.731, 15.823], [10.288, 0.553, 18.315], [1.226, 0.374, 19.734], [9.272, 4.024, 19.995], [4.15, 4.048, 22.123], [6.738, 2.299, 23.221], [5.266, 9.296, 21.832], [9.301, 7.432, 19.906], [6.46, 9.613, 19.042], [2.88, 7.985, 15.703], [3.928, 7.615, 19.999], [4.0, 5.692, 18.0], [6.273, 1.921, 18.726], [0.335, 7.545, 23.648], [5.213, 3.764, 18.482], [5.59, 0.548, 23.646], [9.402, 7.542, 22.121], [5.583, 4.048, 23.652], [5.406, 7.919, 18.545], [4.156, 0.55, 22.12], [2.774, 7.544, 23.591], [6.734, 5.797, 23.224], [5.271, 2.3, 21.831], [8.023, 2.472, 19.53], [5.263, 5.799, 21.837], [2.613, 9.298, 19.623], [2.744, 9.295, 21.635], [2.951, 6.198, 16.28], [10.377, 7.411, 18.191], [8.793, 0.43, 19.915], [1.486, 9.292, 23.216], [1.447, 7.603, 19.481], [7.996, 9.295, 21.636], [2.389, 2.22, 19.381], [0.332, 4.043, 23.65], [9.407, 0.544, 22.118], [6.736, 9.296, 23.218], [1.222, 1.708, 17.614], [6.513, 6.775, 19.539], [1.482, 5.792, 23.22], [3.897, 4.063, 20.027], [5.043, 0.535, 17.999], [6.791, 4.141, 19.634], [1.65, 10.189, 14.846], [5.086, 8.686, 14.367], [6.269, 4.128, 16.874], [7.647, 9.784, 20.088], [1.679, 6.361, 12.489], [3.649, 4.932, 14.186], [2.353, 4.822, 14.961], [9.324, 2.419, 11.724], [3.846, 2.286, 17.937], [6.896, 1.731, 14.324], [0.458, 1.792, 9.83], [9.696, 3.994, 11.475], [10.418, 3.81, 16.244], [6.06, 7.413, 16.722], [9.403, 1.919, 10.048]]}, "structure_after_r2SCAN": {"cell_angstrom": [10.5, 10.5, 29.0], "elements": "O Si O O Si O O O O O O O Si Si O O Si Si O O Si O O O O O O Si Si O Si Si O Si Si Si O Si O O O Si Si O O O O O Si Si O O Si Si O O O O O O Si O O O O Si O O O O Si O O O O Hf O O Hf O O O O O O O Hf O O O O O O Hf O O O O Hf O O O Hf Hf O O Hf Hf O O O O O O O O Hf O Hf O Hf Hf O Hf O Hf O Hf O Hf Hf O Hf O O Hf O Hf Hf O O Hf O Hf O Ra Ra O Be O Be O O O Ra O Be Ra O Be", "tags": "1110101000100111000001001001111110110001010111110001001000010100101100101222221122111122212121221122121111222111111212221222212121112121222112111111111111111111", "positions_angstrom": [[2.651, 5.154, 10.282], [1.888, 7.79, 12.0], [8.635, 1.479, 17.643], [10.174, 3.996, 5.346], [7.819, 4.794, 13.443], [6.128, 1.006, 5.824], [5.72, 1.148, 10.419], [4.032, 7.667, 8.448], [0.287, 7.834, 7.662], [8.171, 8.088, 8.012], [9.074, 4.842, 12.503], [9.475, 1.37, 5.738], [5.433, 10.312, 6.719], [3.59, 4.01, 9.619], [9.758, 8.648, 10.02], [9.262, 10.305, 12.09], [9.619, 8.668, 8.412], [2.504, 10.096, 6.98], [2.319, 4.42, 5.725], [2.261, 8.677, 6.178], [0.765, 8.012, 6.118], [6.85, 7.119, 9.991], [1.303, 0.606, 6.607], [10.314, 9.224, 5.507], [8.312, 7.798, 12.06], [5.412, 8.695, 6.401], [7.575, 3.194, 5.648], [2.244, 4.893, 11.804], [5.16, -0.081, 11.35], [5.066, 4.373, 10.307], [6.802, 7.702, 11.452], [10.114, 1.139, 12.55], [10.021, 4.187, 9.984], [4.936, 7.294, 7.144], [5.33, 4.974, 11.791], [1.513, 2.195, 10.821], [6.409, 2.52, 7.951], [6.594, 1.3, 9.012], [6.242, 6.45, 7.591], [2.994, 2.569, 10.162], [8.523, 5.543, 8.57], [9.546, 8.784, 11.608], [10.264, 0.127, 6.391], [8.109, 1.347, 9.495], [1.235, 1.069, 12.046], [4.736, 0.444, 12.803], [5.695, 6.57, 12.031], [6.276, 9.2, 11.72], [9.132, 2.937, 6.055], [0.816, 5.0, 5.979], [6.099, 10.469, 8.202], [2.183, 7.885, 10.399], [6.217, 2.586, 6.325], [9.75, 4.507, 8.444], [2.989, 8.488, 12.876], [9.269, 3.171, 7.659], [0.504, 5.069, 7.577], [4.152, 6.164, 6.267], [0.719, 6.55, 5.414], [4.167, 9.529, 10.456], [3.755, 4.588, 6.498], [3.82, 4.667, 12.545], [2.544, 9.824, 8.572], [3.454, 4.271, 8.061], [0.419, 8.411, 12.367], [7.463, 6.754, 8.583], [6.467, 4.17, 12.616], [10.122, 1.255, 14.142], [3.888, 0.28, 6.578], [4.923, 3.544, 5.999], [3.244, 8.683, 9.465], [9.679, 10.195, 7.854], [3.455, 0.008, 19.799], [2.378, 1.729, 21.451], [-0.348, 1.721, 21.645], [3.782, 6.971, 21.941], [2.41, -0.028, 23.402], [7.662, -0.027, 23.402], [2.213, 5.138, 19.282], [9.955, 8.688, 17.3], [-0.354, 5.218, 21.65], [7.656, 3.472, 23.416], [1.176, 3.47, 19.101], [7.921, 3.834, 14.777], [7.286, 6.131, 14.236], [8.454, 5.552, 17.389], [9.029, 3.468, 21.941], [2.406, 3.47, 23.411], [-0.028, -0.034, 23.46], [1.346, 3.557, 11.867], [2.37, 5.215, 21.454], [4.643, 5.462, 14.984], [7.62, 5.216, 21.455], [7.766, 5.262, 19.364], [7.629, 1.732, 21.455], [-0.347, 8.716, 21.642], [5.179, -0.098, 16.061], [3.567, 8.746, 17.925], [1.12, 1.72, 23.033], [7.659, 6.969, 23.406], [1.039, 5.588, 17.244], [5.218, 6.976, 23.471], [6.567, 5.195, 15.889], [9.924, -0.013, 18.122], [0.857, -0.22, 19.552], [8.855, 3.516, 19.853], [3.782, 3.472, 21.94], [6.371, 1.724, 23.038], [4.899, 8.72, 21.649], [9.054, 6.851, 19.705], [6.143, 9.138, 18.916], [2.675, 7.64, 15.548], [3.552, 7.006, 19.858], [3.72, 5.195, 17.839], [5.831, 1.445, 18.719], [-0.032, 6.969, 23.466], [4.779, 3.221, 18.106], [5.222, -0.028, 23.463], [9.034, 6.967, 21.938], [5.215, 3.472, 23.47], [5.126, 7.385, 18.518], [3.788, -0.026, 21.937], [2.407, 6.969, 23.408], [6.366, 5.221, 23.041], [4.903, 1.724, 21.648], [7.66, 1.972, 19.286], [4.896, 5.224, 21.654], [2.238, 8.719, 19.444], [2.377, 8.719, 21.452], [2.744, 5.855, 16.078], [10.038, 6.831, 17.939], [8.46, -0.102, 19.748], [1.119, 8.716, 23.033], [1.108, 7.039, 19.263], [7.629, 8.719, 21.454], [2.033, 1.645, 19.186], [-0.035, 3.468, 23.467], [9.039, -0.032, 21.936], [6.369, 8.721, 23.035], [0.877, 1.15, 17.475], [6.284, 6.473, 19.694], [1.115, 5.216, 23.037], [3.604, 3.492, 19.81], [4.736, -0.029, 17.92], [6.522, 3.751, 18.924], [2.177, 10.316, 14.494], [5.128, 8.175, 14.382], [5.661, 3.432, 16.336], [7.335, 9.245, 19.919], [1.653, 6.213, 12.435], [3.689, 4.642, 14.124], [2.33, 4.421, 14.755], [9.39, 2.319, 11.681], [3.462, 1.682, 17.719], [6.646, 1.464, 14.373], [0.466, 1.76, 9.717], [9.642, 3.9, 11.431], [10.372, 3.26, 15.991], [5.957, 6.839, 16.834], [9.432, 1.849, 9.993]]}, "run_times": ["melt and quench of 2 cells with the learned potential PET-MAD, 64 runs (160 atoms): 2,158 to 6,108 s each on 4 vCPUs (AMD EPYC, Intel Xeon).", "r²SCAN relaxation, 128 runs (160 atoms): 242 to 1,417 s each on 16 vCPUs (AMD EPYC, Intel Xeon).", "HSE06 single point, 4 runs (160 atoms): 644 to 973 s each on 16 vCPUs (AMD EPYC, Intel Xeon)."]}